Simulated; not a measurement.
{"formula": "Bi4GeTe6S", "space_group": "P-3m1", "property": "Seebeck coefficient against doping and temperature", "of": {"carriers": "holes"}, "method": {"name": "Boltzmann equation at a constant relaxation time, on HSE06's bands with spin–orbit coupling, as our own script fitted them to its levels and r²SCAN's", "program": "The DFT code and BoltzTraP2 26.3.1", "known_error": "In our tests on five undoped semimetals at 300 K, it had the wrong sign in two, and missed the measured coefficients by 8 to 79 μV/K, while it gave another, Fe₂VAl, a false gap of about 1 eV. In later tests with the DFT code on ScAs and WSi₂, whose bands overlap by over 1 eV, it had the right signs, and missed their small coefficients by up to 7 μV/K. In our tests on 16 doped crystals with gaps under 1 eV in r²SCAN, it missed 66 measured coefficients by 20 μV/K in the median, and nine in ten by under 70. Our checks add no k-points between the lines that a note describes, so a value can occasionally be off by several times what they show, above all where many bands cross near an edge, as in a supercell."}, "notes": ["The undoped values hang on the gap, and the coefficient above all on the assumption that electrons and holes have the same relaxation time.", "Each mass is that of one parabolic band with as many holes and the same conductivity or Seebeck coefficient. Those are of the holes alone, and count the undoped crystal's own among them.", "While one sign of carrier conducts, the coefficient depends on how the relaxation time changes with energy, and not on its length. The second set of values has scattering in proportion to the density of states, which in doped crystals missed measurements by more, nearly always falling short, and sometimes had the wrong sign.", "Doping only moves the Fermi level in the static crystal's bands, which is crude at 10²¹ per cm³. Phonon drag and polarons are left out, and whether the crystal can be so doped or so heated isn't calculated.", "The remaining notes are on the crystal's structure and ground state.", "Without spin–orbit coupling, the gap in r²SCAN+rVV10 of a compound of Pb, Bi or Po can be far wider than the real one, as it is in PbTe and Bi₂Te₃.", "With spin–orbit coupling a gap in r²SCAN+rVV10 is usually too narrow, so it needn't be nearer the real one than the gap without."], "caution": "Some of these results are doubtful; see the notes after them.", "values": {"net_doping_per_cm3": [1e+18, 1e+19, 1e+20, 1e+21], "seebeck_coefficient_microvolt_per_K": {"300 K": [78, 159, 101, 6], "600 K": [-17, 102, 149, 44], "900 K": [-35, 3, 160, 82]}, "seebeck_coefficient_with_scattering_by_density_of_states_microvolt_per_K": {"300 K": [36, null, -12, -22], "600 K": [-68, -9, 21, -34], "900 K": [-74, -66, 2, -32]}, "seebeck_coefficient_by_axis_microvolt_per_K": {"a": {"300 K": [79, 158, 89, 10], "600 K": [-27, 90, 140, 46], "900 K": [-48, -12, 150, 81]}, "c": {"300 K": [39, 232, 195, null], "600 K": [239, 330, 221, null], "900 K": [221, 252, 244, null]}}, "conductivity_over_relaxation_time_1e18_per_ohm_m_s": {"300 K": [0.22, 0.84, 6.5, 19], "600 K": [1.1, 1.2, 5.2, 20], "900 K": [2.5, 2.5, 4.3, 19]}, "conductivity_over_relaxation_time_by_axis_1e18_per_ohm_m_s": {"a": {"300 K": [0.32, 1.2, 8.7, 25], "600 K": [1.6, 1.7, 7.0, 26], "900 K": [3.6, 3.5, 5.7, 24]}, "c": {"300 K": [0.017, 0.041, 2.1, null], "600 K": [0.12, 0.18, 1.8, null], "900 K": [0.37, 0.43, 1.5, null]}}, "undoped_seebeck_coefficient_microvolt_per_K": {"300 K": -44, "600 K": -32, "900 K": -39}, "undoped_seebeck_coefficient_with_scattering_by_density_of_states_microvolt_per_K": {"300 K": null, "600 K": -74, "900 K": -75}, "undoped_seebeck_coefficient_by_axis_microvolt_per_K": {"a": {"300 K": -44, "600 K": -41, "900 K": -52}, "c": {"300 K": -64, "600 K": 222, "900 K": 216}}, "undoped_conductivity_over_relaxation_time_1e18_per_ohm_m_s": {"300 K": 0.21, "600 K": 1.1, "900 K": 2.6}, "undoped_conductivity_over_relaxation_time_by_axis_1e18_per_ohm_m_s": {"a": {"300 K": 0.31, "600 K": 1.6, "900 K": 3.7}, "c": {"300 K": 0.017, "600 K": 0.12, "900 K": 0.37}}, "undoped_carriers_of_each_sign_per_cm3": {"300 K": 9.7e+17, "600 K": 6.6e+18, "900 K": 2e+19}, "fermi_level_below_the_valence_band_top_eV": {"300 K": [-0.02, 0.04, 0.19, 0.36], "600 K": [-0.03, 0.0, 0.14, 0.35], "900 K": [-0.06, -0.04, 0.08, 0.33]}, "conductivity_mass_in_electron_masses": {"300 K": [0.3, 0.34, 0.43, 1.4], "600 K": [0.42, 0.44, 0.54, 1.4], "900 K": [0.64, 0.64, 0.73, 1.5]}, "seebeck_mass_in_electron_masses": {"300 K": [0.3, 0.33, 0.78, null], "600 K": [0.47, 0.49, 0.67, 0.74], "900 K": [0.65, 0.66, 0.74, 0.97]}, "highest_power_factor_over_relaxation_time_1e10_W_per_m_K2_s": {"300 K": 7.6, "600 K": 12, "900 K": 16}, "doping_at_that_power_factor_per_cm3": {"300 K": 1e+20, "600 K": 2e+20, "900 K": 3e+20}, "seebeck_coefficient_at_that_power_factor_microvolt_per_K": {"300 K": 91, "600 K": 128, "900 K": 134}, "with_a_coefficient_of_at_least_100_microvolt_per_K": {"highest_power_factor_over_relaxation_time_1e10_W_per_m_K2_s": {"300 K": 6.8}, "doping_at_that_power_factor_per_cm3": {"300 K": 1e+20}, "seebeck_coefficient_at_that_power_factor_microvolt_per_K": {"300 K": 100}}, "gap_of_these_bands_eV": 0.06}, "structure": {"cell": {"a": 4.302, "c": 24.113}, "sites": [["Bi", "2d", "1/3", "2/3", 0.1562], ["Bi", "2d", "1/3", "2/3", 0.4291], ["Ge", "1a", 0, 0, 0], ["Te", "2c", 0, 0, 0.229], ["Te", "2d", "1/3", "2/3", 0.6437], ["Te", "2d", "1/3", "2/3", 0.9312], ["S", "1b", 0, 0, 0.5]], "relaxed_in": "r²SCAN+rVV10", "starting_structure": "a calculated one, made by putting other elements into a structure from the Materials Project or the Crystallography Open Database and relaxing it with the learned potential PET-OMat"}, "ground_state": {"method": "r²SCAN+rVV10", "program": "dft", "energy_above_hull_meV_per_atom": 18, "magnetic_order": "none"}, "notes_on_the_results": {"notes": ["The bands are r²SCAN's, corrected by a fit to HSE06's own levels at 34 k-points. Near the edges the fit misses a point that is left out of it by about 7 meV, on average.", "The bands have a gap of 0.06 eV, against next to no gap or overlap in r²SCAN with spin–orbit coupling. A narrow gap or an overlap can change much with the method, and these results with it. HSE06 was made self-consistent on a thin k-mesh, which can widen a narrow gap by about 0.05 eV.", "The sums count the calculated bands' states within 1.2 eV of the band edges, with BoltzTraP2's limit on the Fermi function's argument (fd._FD_XMAX) set to 60. For the second set, our script finds the mean squared velocity at each energy in bins of 0.005 meV, on up to eight randomly shifted k-meshes.", "BoltzTraP2 interpolated the bands from 601 k-points that symmetry leaves distinct, and misses further points near the edges by about 2 meV. The crystal's lattice planes lie up to 24.1 Å apart, so each k-point near a band edge was put on a line of 16 across the zone, at right angles to those planes. As a check, the sums were repeated with lines of half as many, and with a Fourier series that is smoother from one line to the next, and on a coarser mesh of the interpolated bands, each time with other random shifts. That changes the given tables of Seebeck coefficients and conductivities by 5% or less, with a coefficient's size taken as at least 86 μV/K and at most 500. Any that it changes by over 5%, or doesn't give, is null, as is an axis's coefficient wherever its conductivity is. So is any mass or power factor that rests on one, or itself changes by over 10%, or whose best doping isn't settled.", "The undoped crystal's own electrons and holes change the coefficient by 10 μV/K or more up to 10¹⁸ per cm³ at 300 K, up to 10¹⁹ at 600 K and up to 10²⁰ at 900 K, and the second set's often at heavier doping and lower temperature too. Those values, of which some even have their sign reversed, hang on the gap, and on giving electrons and holes the same relaxation time.", "The values without an axis are for grains of all orientations side by side. It can conduct under 5% as well along c as it does at best, so the coefficient there is of little use, and a few carriers of the other sign can set it.", "The highest power factor is sought among the dopings of 10¹⁷ to 10²¹ per cm³ that give the coefficient the carriers' own sign, and leave the Fermi level within 0.5 eV of the gap. At 300 K its coefficient is under 100 μV/K in size, so the carriers' own conduction of heat would leave a poor thermoelectric."]}, "run_times": {"this_property": ["r²SCAN single point, 2 runs (12 atoms): 4 s (27 k-points) and 23 s (144 k-points) on 4 vCPUs (Intel Xeon).", "r²SCAN single point with band energies (12 atoms, 98 k-points, bands at 71 k-points): 12 s on 16 vCPUs (AMD EPYC).", "r²SCAN single point with band energies (12 atoms, 98 k-points, bands at 4 k-points): 8 s on 4 vCPUs (Intel Xeon 6975P-C).", "r²SCAN+SOC single point with band energies, 5 runs (12 atoms, 98 k-points): from 12 s (bands at 3 k-points) to 51 s (bands at 32 k-points) on 16 vCPUs, summing to 2.6 min.", "Gaussian-process model of a hybrid's correction to the bands, 3 runs: 1 s each on 4 vCPUs (Intel Xeon), summing to 3 s.", "HSE06+SOC single point with band energies, 4 runs (12 atoms, 16 k-points, light settings): from 2.3 min to 5.3 min (both of those: bands at 6 k-points) on 32 vCPUs (Intel Xeon), summing to 13 min.", "r²SCAN+SOC single point with band energies, 7 runs (12 atoms, 98 k-points): from 46 s (bands at 75 k-points) to 2.7 min (bands at 76 k-points) on 16 vCPUs (Intel Xeon), summing to 12 min.", "BoltzTraP2, band interpolation and Boltzmann transport, 4 runs (12 atoms, 11 bands): from 18 s (305 irreducible k-points) to 45 s (601 irreducible k-points) on 4 vCPUs (AMD EPYC), summing to 2.3 min.", "Together these used 11 vCPU-hours."]}}